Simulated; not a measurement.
{"formula": "LaAuSb2", "space_group": "P4/nmm", "property": "relaxed structure and ground state", "method": {"name": "SCAN", "program": "VASP 6.6.1", "in_general": "The crystal is relaxed with density functional theory in VASP, a plane-wave PAW code, using SCAN, a meta-GGA functional, with spin. DFT starts from a learned potential's guess (PET-MAD or PET-OMat) where that lies near the starting structure, and from the starting structure too where the guess goes far. A few collinear magnetic orders are tried wherever a moment survives, and the relaxation keeps the starting symmetry unless such an order lowers it. All this is at 0 K, for perfectly ordered crystals, without zero-point energy, spin–orbit coupling, a Hubbard U or long-range dispersion forces. VASP gives the energies, forces and stresses, and our own optimiser moves the atoms and the cell, with the stress corrected for the finite cutoff."}, "values": {"volume_Å3_per_atom": 25.95, "density_g_per_cm3": 9.27, "formation_energy_eV_per_atom": -0.877, "band_gap_eV": 0.0, "magnetic_order": "none"}, "structure": {"origin_choice": 2, "cell": {"a": 4.455, "c": 10.463}, "sites": [["La", "2c", 0.25, 0.25, 0.2505], ["Au", "2a", 0.75, 0.25, 0], ["Sb", "2b", 0.75, 0.25, 0.5], ["Sb", "2c", 0.25, 0.25, 0.8354]], "relaxed_in": "SCAN", "starting_structure": "a measured one from the Crystallography Open Database", "before_relaxation": {"space_group": "P4/nmm", "origin_choice": 2, "cell": {"a": 4.436, "c": 10.432}, "sites": [["La", "2c", 0.25, 0.25, 0.2468], ["Au", "2a", 0.75, 0.25, 0], ["Sb", "2b", 0.75, 0.25, 0.5], ["Sb", "2c", 0.25, 0.25, 0.8306]]}}, "measured": ["Measured at an unlisted temperature: a = 4.436 Å and c = 10.432 Å (Journal of Alloys and Compounds 245, 5, 1996; COD 1510213). The relaxed volume is 1.2% larger. In the measured cell, the relaxed fractional coordinates put every atom within 0.05 Å of its measured place."], "notes_on_the_results": {"notes": ["Relaxed LaAuSb₂: space group P4/nmm, 8 atoms in the primitive cell, 25.95 Å³ per atom, 9.27 g/cm³", "Neighbours: La has 8 Sb (4 at 3.28 and 4 at 3.43 Å) and 4 Au at 3.44 Å [distorted cuboctahedron]. Au has 4 Sb at 2.82 Å, 4 Au at 3.15 Å and 4 La at 3.44 Å. Sb1 has 4 Sb at 3.15 Å and 4 La at 3.43 Å. Sb2 has 4 Au at 2.82 Å and 4 La at 3.28 Å.", "Formation energy: −0.877 eV per atom, from double hcp La (space group P6_3/mmc), fcc Au (space group Fm-3m) and rhombohedral Sb (space group R-3m).", "Magnetism: no moments. No lower state came from starting with parallel spins.", "Band gap (SCAN): none, so it is a metal. Its electrons could fill whole bands, but these overlap the next by at least 1.05 eV. The density of states at the Fermi level, averaged over about 0.1 eV, is 0.30 per eV per atom."]}, "run_times": {"this_calculation": ["VASP, SCAN single point, 4 runs (8 atoms): from 6.0 min (147 k-points, light settings) to 14 min (32 k-points, spin-polarised, light settings) on 4 vCPUs (AMD EPYC), summing to 45 min.", "The learned potential PET-OMat, finite-difference Hessian to precondition DFT's relaxation, 2 runs (8 atoms): 11 to 14 s each on 4 vCPUs (AMD EPYC).", "VASP, SCAN relaxation, 2 runs (8 atoms, 5 steps): 15 min (100 k-points) and 18 min (256 k-points) on 16 vCPUs (AMD EPYC).", "VASP, SCAN single point with band energies (8 atoms, 256 k-points, bands at 72 k-points): 13 min on 16 vCPUs (AMD EPYC).", "Together these used 15 vCPU-hours."]}}